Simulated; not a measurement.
{"formula": "C4H14F5N2Sc", "space_group": "Ibam", "property": "electric field gradients and quadrupole couplings", "method": {"name": "r²SCAN+rVV10", "program": "dft", "known_error": "In our tests on 74 crystals, 83 quadrupole couplings of various elements lay typically 10% from the measured ones, and within 25% four times in five, though small ones can be far off."}, "notes": ["The gradients are for atoms at rest. Vzz is the tensor's principal value of largest size. A coupling is the size of eQVzz/h, for the isotope's tabulated quadrupole moment Q (Stone, IAEA, INDC(NDS)-0833, 2021). A site's number counts its element's sites in the structure's order.", "Our tests had no ²H, and no ¹⁴N in a molecule. Where water or a CH₃, NH₃ or NH₄ group turns, a measured coupling is an average, and can be far smaller.", "The remaining notes are on the crystal's structure and ground state.", "The gap in r²SCAN+rVV10 is typically 20 to 30% too narrow, by our tests."], "values": {"sites": {"N": {"Vzz_1e21_V_per_m2": 2.66, "asymmetry": 0.64, "isotope": "14N", "quadrupole_coupling_size_MHz": 1.31, "highest_NQR_line_MHz": 1.19}, "H1": {"Vzz_1e21_V_per_m2": 3.29, "asymmetry": 0.09, "isotope": "2H", "quadrupole_coupling_size_MHz": 0.228, "highest_NQR_line_MHz": 0.176}, "H2": {"Vzz_1e21_V_per_m2": 2.67, "asymmetry": 0.05, "isotope": "2H", "quadrupole_coupling_size_MHz": 0.185, "highest_NQR_line_MHz": 0.141}, "H3": {"Vzz_1e21_V_per_m2": 2.63, "asymmetry": 0.03, "isotope": "2H", "quadrupole_coupling_size_MHz": 0.182, "highest_NQR_line_MHz": 0.138}, "H4": {"Vzz_1e21_V_per_m2": 2.33, "asymmetry": 0.05, "isotope": "2H", "quadrupole_coupling_size_MHz": 0.161, "highest_NQR_line_MHz": 0.123}, "Sc": {"Vzz_1e21_V_per_m2": 3.35, "asymmetry": 0.03, "Vzz_axis": "along c (towards a neighbouring F)", "isotope": "45Sc", "quadrupole_coupling_size_MHz": 17.8, "highest_NQR_line_MHz": 3.82}, "C1": {"Vzz_1e21_V_per_m2": 3.42, "asymmetry": 0.17}, "C2": {"Vzz_1e21_V_per_m2": -0.78, "asymmetry": 0.76}, "F1": {"Vzz_1e21_V_per_m2": 5.11, "asymmetry": 0.23}, "F2": {"Vzz_1e21_V_per_m2": 2.87, "asymmetry": 0.65}}}, "structure": {"cell": {"a": 9.098, "b": 11.274, "c": 8.245}, "sites": [["N", "8j", 0.2127, 0.2837, 0], ["H", "8j", 0.2041, 0.1936, 0], ["H", "16k", 0.0066, 0.3046, 0.1075], ["H", "16k", 0.1386, 0.5, 0.1065], ["H", "16k", 0.2309, 0.1887, 0.3967], ["Sc", "4a", 0, 0, 0.25], ["C", "8j", 0.064, 0.3373, 0], ["C", "8j", 0.0757, 0.4714, 0], ["F", "4c", 0, 0, 0], ["F", "16k", 0.1551, 0.1258, 0.2412]], "relaxed_in": "r²SCAN+rVV10", "starting_structure": "a measured one from the Crystallography Open Database"}, "ground_state": {"method": "r²SCAN+rVV10", "program": "dft", "energy_above_hull_meV_per_atom": 44, "magnetic_order": "none"}, "run_times": {"this_property": ["r²SCAN+rVV10 single point with electric field gradients (52 atoms, 96 k-points): 12 s on 16 vCPUs (AMD EPYC)."]}}